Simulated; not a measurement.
{"formula": "MnH2C6O4S", "space_group": "C2/c", "property": "effective masses", "method": {"name": "r²SCAN+rVV10 without spin–orbit coupling or phonons, as the bare bands' conductivity masses, averaged over each edge's carriers at 300 K", "program": "The DFT code and BoltzTraP2 26.3.1", "known_error": "We have no test on magnets or on bands as narrow as its electrons' and holes', whose masses depend strongly on the functional, and whose real carriers often hop as small polarons."}, "notes": ["A carrier's mass is the harmonic mean over directions.", "The distance to the next band is the least at one k-point, among the states within 0.1 eV of the edge.", "The masses are averaged over magnetic domains.", "The moments are held in their order, which a real crystal may have lost at 300 K. Another order, even of nearly the same energy, can halve or double a heavy mass.", "Values are capped at 50 mₑ. A heavier mass is only rough, and the interpolation's noise can make it far too light.", "The remaining notes are on the crystal's structure and ground state.", "Without a U, the gap in r²SCAN+rVV10 of a compound with moments on an open d shell can be several times too narrow.", "r²SCAN+rVV10 can choose the wrong magnetic order, or give one to a crystal that really has none."], "caution": "Some of these results are doubtful; see the notes after them.", "structure": {"cell": {"a": 4.562, "b": 26.264, "c": 6.033, "beta": 110.16}, "sites": [["Mn", "4e", 0, 0.2228, 0.25], ["H", "8f", 0.2246, 0.4277, 0.9668], ["C", "8f", 0.071, 0.369, 0.1611], ["C", "8f", 0.1227, 0.4173, 0.0976], ["C", "8f", 0.1399, 0.3248, 0.0345], ["O", "8f", 0.0236, 0.2842, 0.4881], ["O", "8f", 0.1518, 0.1696, 0.0547], ["S", "4e", 0, 0.4624, 0.25]], "relaxed_in": "r²SCAN+rVV10", "starting_structure": "a measured one from the Crystallography Open Database"}, "values": {"electron_mass_mₑ": 7.3, "electron_masses_by_direction_mₑ": {"normal to the ab plane": 4.5, "along b": 9.4, "along a": 12}, "electron_mass_within_layers_mₑ": 6.5, "electron_density_of_states_mass_mₑ": 6.0, "effective_density_of_conduction_states_at_300_K_per_cm3": 3.7e+20, "distance_to_the_next_conduction_band_of_its_spin_eV": 0.01, "hole_mass_mₑ": 39, "hole_masses_by_direction_mₑ": {"at 16° from the normal to the ab plane": 17, "at 16° from a": "over 50", "along b": "over 50"}, "hole_mass_within_layers_mₑ": 26, "hole_density_of_states_mass_mₑ": 13, "effective_density_of_valence_states_at_300_K_per_cm3": 1.2e+21, "distance_to_the_next_valence_band_of_its_spin_eV": 0.0}, "ground_state": {"method": "r²SCAN+rVV10", "program": "dft", "energy_above_hull_meV_per_atom": 200, "magnetic_order": "antiferromagnetic"}, "notes_on_the_results": {"notes": ["Holes: 17.1 mₑ at 16° from the normal to the ab plane, 56 at 16° from a and 670 along b, with a harmonic mean of 38.5. Within the layers the mass runs from 17.1 mₑ at 16° from the normal to the ab plane to 56 at 16° from a, with a harmonic mean of 26.2, or 25.5 with the heavier counted as 50. Their density-of-states mass, with all bands and valleys, is 12.9 mₑ. At the edge's own wavevector, the next band of its spin lies 0.16 eV lower. Among the states within 0.1 eV of the edge, that vertical distance falls to zero.", "The gap of these bands, 2.27 eV, is well under HSE06's, 3.84, so their edges may be other states than the real ones, or have other shapes.", "The magnetic cell is twice as large as the crystal's primitive cell. That folds the bands, so the next band can be the same one, brought from another wavevector."]}, "run_times": {"this_property": ["r²SCAN+rVV10 single point with band energies, 5 runs (56 atoms, 60 k-points, spin-polarised): from 63 s (bands at 1 k-point) to 5.2 min (bands at 320 k-points) on 16 vCPUs (AMD EPYC), summing to 15 min.", "BoltzTraP2, band interpolation and Boltzmann transport (56 atoms, 24 bands, 279 irreducible k-points): 7 s on 4 vCPUs (AMD EPYC).", "Together these used 4.1 vCPU-hours."]}}